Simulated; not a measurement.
{"formula": "Pb(OH)I", "space_group": "Pnma", "property": "Bader charges", "method": {"name": "r²SCAN, with Bader's analysis of the density", "program": "our DFT code", "known_error": "In our tests on over 100 crystals, our DFT code's and VASP's mean charges of an element differed by 0.01 e in the median, and by about 0.3 e at most, in perchlorates, where our DFT code's match a calculation with all the electrons."}, "notes": ["A Bader charge is not an oxidation state: in a salt it's usually smaller, and in an alloy it also counts how the atoms share the space.", "Our own script averages the atoms' charges, and gives any maximum of the density on a bond between two like atoms of a non-metal or metalloid to those atoms.", "The values leave out spin–orbit coupling.", "The remaining notes are on the crystal's structure and ground state.", "The gap in r²SCAN is typically 20 to 30% too narrow, by our tests.", "With spin–orbit coupling a gap in r²SCAN is usually too narrow, so it needn't be nearer the real one than the gap without."], "structure": {"cell": {"a": 7.913, "b": 4.233, "c": 10.558}, "sites": [["Pb", "4c", 0.1803, 0.25, 0.0794], ["O", "4c", 0.3858, 0.25, 0.4656], ["H", "4c", 0.3145, 0.25, 0.3911], ["I", "4c", 0.4483, 0.25, 0.819]], "relaxed_in": "r²SCAN", "starting_structure": "a calculated one from the Materials Project"}, "values": {"mean_charges_e": {"Pb": 1.3, "O": -1.24, "H": 0.57, "I": -0.62}, "mean_basin_volumes_Å3": {"Pb": 24.7, "O": 15.3, "H": 2.9, "I": 45.5}}, "ground_state": {"method": "r²SCAN", "program": "our DFT code", "energy_above_hull_meV_per_atom": 0, "magnetic_order": "none"}, "run_times": {"this_property": ["Our DFT code, r²SCAN single point with Bader charges (16 atoms, 120 k-points): 23 s on 4 vCPUs (AMD EPYC)."]}}